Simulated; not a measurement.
{"material": "amorphous Al₅₂B₄₈ oxynitride with 49% N", "nominal_atomic_percent": {"Al": 23.58, "B": 21.77, "N": 26.78, "O": 27.87}, "how_its_cells_were_made": "The learned potential PET-MAD-S 1.6 cooled 6 melts of about 97 atoms (starting temperature 3400 to 4000 K) at 95 to 110 K/ps, with its pressure corrected to DFT's, to 45% of their starting temperature, and then to 300 K in a few ps. VASP, in r²SCAN+rVV10 without spin, then relaxed each glass's atoms and volume at 0 K. Springs kept the hot anions from pairing. So fast a quench leaves more disorder than a real glass has, and the composition may really crystallise or unmix.", "caution": "Some of these results are doubtful; see the notes after them.", "cells": 6, "density": {"method": "The volume that VASP's r²SCAN+rVV10 gave after the learned potential's quench.", "known_error": "It was 4% from the measured density (root mean square) in 45 oxide glasses and dense films.", "g_per_cm3": 2.66}, "thermal_conductivity": {"method": "Calculated by the harmonic theory of Allen and Feldman, in r²SCAN+rVV10 without spin, by our plane-wave PAW DFT code. That relaxed each cell's atoms again at its volume, to 0.003 eV/Å, and found its force constants by perturbation theory, at 500 eV and Γ. They were interpolated to 4×4×4 wavevectors, with the long-ranged forces of the Born charges. A mode's diffusivity sums its couplings to the others by the heat flux, and we gave that sum's delta function a Gaussian's standard deviation of 1.9 to 2 meV, which is four spacings of the lower half of the modes. The modes have Bose–Einstein statistics, and the structure is frozen at every temperature. Anharmonicity, the long free paths of sound waves, any electrons' heat and a film's interfaces are left out.", "known_error": "It usually reads low, and it failed its check on films. For about 55 bulk oxide glasses at room temperature, it gave a median 0.8 of the measured value, and 0.65 to 1.1 for eight in ten. About a quarter of those were measured as diffusivities, which we multiplied by our own heat capacities. For 19 oxide and nitride films the median was 0.8 too, but that range was 0.5 to 1.6, and it predicted the changes between one laboratory's films no better than assuming none. In–Zn and In–Ga–Zn oxides read 0.45 to 0.75, and no oxide of Hf or Zr could be checked. Other temperatures are nearly unchecked, and the cold values can be much lower still, as Si₃N₄'s was at 100 K.", "numerical_tests": "In tests on three to fourteen oxide cells each, other k-points, a higher cutoff or HSE06 moved the value at 300 K by under 2%. Twice the atoms moved Al₂O₃'s by 2%, and SiO₂'s by −1 ± 8%. VASP's force constants, with our own sum, agreed within 3% in two cells.", "cautions": ["Some of these results are doubtful; see the notes after them."], "at_300_k_w_per_m_k": 1.12, "its_standard_error_over_the_cells": 0.02, "by_cell_at_300_k_w_per_m_k": {"1": 1.12, "2": 1.22, "3": 1.15, "4": 1.12, "5": 1.07, "6": 1.07}, "thermal_diffusivity_at_300_k_mm2_per_s": 0.523, "by_temperature_w_per_m_k": {"100 K": 0.444, "150 K": 0.687, "200 K": 0.875, "250 K": 1.02, "300 K": 1.12, "400 K": 1.27, "500 K": 1.36, "600 K": 1.42}, "notes_on_the_results": {"cautions": ["In cells 2 and 5, halving or doubling the Gaussian changes the value at 100 K by 10 to 11%."]}}, "minimum_thermal_conductivity": {"method": "Cahill and Pohl's formula, for comparison, with the speeds of sound from Voigt's averages of VASP's r²SCAN+rVV10 elastic constants. For those a learned potential proposed how the ions follow a strain.", "known_error": "For about 75 oxides and nitrides, the value at 300 K was a median 1.0 times the measured one, and 0.7 to 1.6 for eight in ten. Such cells' Young's moduli average about a fifth under the measured ones, so the speeds are probably a tenth low.", "longitudinal_and_transverse_speeds_km_per_s": [8.23, 4.51], "at_300_k_w_per_m_k": 1.5, "at_high_temperature_w_per_m_k": 2.0}, "thermodynamics": {"method": "Our harmonic sums over the same r²SCAN+rVV10 modes of our DFT code, at constant volume.", "known_error": "They weren't checked against measurements. They leave out anharmonicity, expansion, the glass transition and the configurational entropy.", "heat_capacity_j_per_g_k": {"100 K": 0.22, "150 K": 0.39, "200 K": 0.55, "250 K": 0.69, "300 K": 0.809, "400 K": 0.991, "500 K": 1.11, "600 K": 1.2}, "vibrational_entropy_at_300_k_j_per_k_and_mole_of_atoms": 10.9, "zero_point_energy_mev_per_atom": 114.0}, "vibrations": {"method": "Our sums over the same harmonic r²SCAN+rVV10 modes and Allen–Feldman diffusivities of our DFT code, with the cells pooled. A participation ratio is 1 where all atoms share a mode's energy equally.", "known_error": "They weren't checked against measurements. In four cells of various glasses, VASP's wavenumbers agreed within about 5 cm⁻¹ (root mean square). So small a cell describes the lowest band poorly, and overstates a localised mode's participation ratio.", "columns": ["per cent of the modes", "their mean diffusivity in mm²/s", "per cent of the conductivity at 300 K", "their mean participation ratio at Γ", "per cent of the infrared intensity at Γ, by the Born charges of every cell"], "by_wavenumber_per_cm": {"0 to 100": [2.1, 1.335, 9.5, 0.26, 0.2], "100 to 200": [8.6, 0.77, 22.2, 0.41, 0.8], "200 to 300": [11.4, 0.651, 22.9, 0.43, 1.9], "300 to 400": [11.4, 0.543, 17.2, 0.42, 3.7], "400 to 500": [9.4, 0.456, 10.3, 0.41, 4.6], "500 to 600": [9.9, 0.368, 7.4, 0.41, 7.3], "600 to 700": [10.9, 0.284, 5.1, 0.37, 9.5], "700 to 800": [9.4, 0.226, 2.8, 0.29, 12.0], "800 to 900": [6.5, 0.194, 1.3, 0.23, 7.8], "900 to 1000": [5.3, 0.148, 0.6, 0.17, 6.6], "1000 to 1100": [3.2, 0.118, 0.2, 0.12, 6.9], "1100 to 1200": [3.0, 0.137, 0.2, 0.13, 8.1], "1200 to 1300": [3.5, 0.203, 0.2, 0.13, 11.0], "1300 to 1400": [3.1, 0.205, 0.1, 0.11, 11.5], "1400 to 1500": [1.8, 0.248, 0.1, 0.08, 5.9], "1500 to 1600": [0.4, 0.04, 0.0, 0.04, 0.8], "1700 to 1800": [0.1, 0.081, 0.0, 0.02, 0.4], "1800 to 1900": [0.1, 0.04, 0.0, 0.02, 0.4], "1900 to 2000": [0.1, 0.023, 0.0, 0.02, 0.7]}}, "dielectric_response": {"method": "Perturbation theory in r²SCAN+rVV10 by our DFT code, on a shifted 2×2×2 mesh, with the ions' part from the harmonic modes at Γ. One soft mode can dominate that part in a cell, so these are medians over every cell.", "known_error": "These weren't themselves checked against measurements. In 356 oxide cells both constants were a median 2% above those of a method in VASP, whose static constant erred by about 25% against measured oxides. That one was 1.6 to 1.8 times too high for five of nine films with much La or Zr, and only 0.4 to 0.6 of the four highest measured constants, those of Nb₂O₅, SrTa₂O₆, LaLuO₃ and a bismuth borate.", "electronic_dielectric_constant": 3.23, "static_dielectric_constant": 7.36, "mean_born_charges_e": {"Al": 2.75, "B": 2.05, "N": -2.14, "O": -1.87}}, "notes_on_the_results": {"caution": ["In these cells, as last relaxed in r²SCAN+rVV10 by our DFT code, boron has only two neighbours within 2 Å at 4 of 127 sites. The learned potential's fast quench often leaves such atoms, which a real glass needn't have. In r²SCAN+rVV10, cells with them typically have a harmonic mode at 1,800 to 2,100 cm⁻¹, which cells without them lack."]}, "run_times": ["r²SCAN+rVV10 relaxation, perturbation theory with a field and Allen–Feldman sums in our DFT code, 6 runs (97 atoms): 286 to 346 s each on 16 vCPUs (AMD EPYC)."]}